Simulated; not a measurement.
{"formula": "Sr3LaZn4", "space_group": "P4/mmm", "property": "orbital make-up of the electronic states", "method": {"name": "r²SCAN, with Löwdin's projections of the states", "program": "our DFT code", "known_error": "In our tests on 61 crystals, our DFT code and VASP agreed within 0.05 eV on a centre and 1 point on a share nine times in ten, but another choice of orbitals often changes a share by 10 to 60% of itself, and typically moves a centre by 0.1 eV, or by 0.3 for an early metal's d and 0.7 for a metal's p."}, "notes": ["Our DFT code projects the states on free atoms' orbitals, made orthogonal by Löwdin's method, and our own script averages over energy, so counts and shares are approximate.", "A shell's centre is the mean energy of the middle 80% of its filled states, over all its element's atoms, and its marks are the means around their 10% and 90% points. Its count includes its share of the bonds, so a formally empty shell has one too.", "In our tests against measurement (in arXiv:1505.05245 and arXiv:2007.11150), r²SCAN put the d states of Zn and Cd 1.6 to 3.2 eV too high.", "Energies are from the Fermi level, and states are counted down to −12 eV, or −17 for La 5d and Zn 3d. A shell may have gaps between its marks, so its centre is a mean and needn't be a level. Weight in a distant band can pull a mark far out, and the centre too.", "Densities of states are of both spins, and are converged to about 5%, except beside narrow peaks and in dips. Those at the Fermi level are averaged over about 0.1 eV, so beside a steep edge they take in its tail.", "The rest of the states lies in shells that aren't named, such as most elements' outer s, or in no orbital, as between the atoms. Most metals' empty p shells aren't projected on, so their neighbours' counts and shares take in part of that weight.", "The empty d shell of Sr is projected on for the shares, and not for the counts.", "The d shells of Sr and La are wide enough to take in part of the neighbours' states, so their weight in the filled states and at the Fermi level can be too high.", "The f shell of La is empty in the free atom, so its count is mixed in from other states, and its weight in the filled states and at the Fermi level depends much on the projection."], "caution": "The crystal's structure or ground state is in some doubt; see the notes after the results.", "structure": {"cell": {"a": 3.848, "c": 15.394}, "sites": [["Sr", "1a", 0, 0, 0], ["Sr", "2g", 0, 0, 0.2534], ["La", "1b", 0, 0, 0.5], ["Zn", "2h", 0.5, 0.5, 0.1249], ["Zn", "2h", 0.5, 0.5, 0.3868]], "relaxed_in": "r²SCAN", "starting_structure": "a calculated one from the Alexandria database"}, "values": {"filled_shells": {"La 5d": {"electrons_per_atom": 2.9, "centre_eV": -1.52, "lower_mark_eV": -4.2, "upper_mark_eV": -0.2}, "La 4f": {"electrons_per_atom": 0.2, "centre_eV": -0.87, "lower_mark_eV": -3.8, "upper_mark_eV": -0.1}, "Zn 3d": {"electrons_per_atom": 10.0, "centre_eV": -7.21, "lower_mark_eV": -7.3, "upper_mark_eV": -7.1}}, "states_at_the_fermi_level_per_eV_per_atom": 0.62, "mean_states_per_eV_per_atom_in_ranges_from_the_fermi_level": {"−1.5 to 0 eV": 0.67, "−0.3 to 0 eV": 0.65, "0 to 0.3 eV": 0.7, "0 to 1.5 eV": 0.66}, "shares_at_the_fermi_level_percent": {"Sr 4d": 44, "La 5d": 18, "La 4f": 3, "the rest": 35}, "states_at_the_fermi_level_per_eV_per_atom_of_its_element": {"Sr 4d": 0.72, "La 5d": 0.89, "La 4f": 0.14, "Zn 3d": 0.006}}, "ground_state": {"method": "r²SCAN", "program": "our DFT code", "energy_above_hull_meV_per_atom": 42, "magnetic_order": "ferromagnetic", "kind_of_order_is_decided_in_this_method": false}, "notes_on_the_results": {"notes": ["Within 1.5 eV of the Fermi level the density of states, per eV and atom and averaged over about 0.1 eV, is highest (0.95) at −0.55 eV. Within 1.5 eV of the Fermi level it is lowest (0.28) at the lower end of that range.", "The remaining notes are on the crystal's structure and ground state.", "The magnetic order is undecided, since a rougher run with opposed spins, which are slight within the atomic spheres, ended near or below parallel spins and wasn't followed up. DFT often gives a metal weak moments that the real one lacks, so this one's may not be real."]}, "run_times": {"this_property": ["Our DFT code, r²SCAN single point with density of states, 2 runs (8 atoms, 243 k-points, 1,445-point k-mesh for the density of states, spin-polarised): 26 to 38 s each on 16 vCPUs (AMD EPYC).", "Of these, the runs added for the analysis of the shells (methods run: r²SCAN) used 6.9 vCPU-minutes.", "Of these, the runs added for the analysis of the Fermi level (methods run: r²SCAN) used 10 vCPU-minutes.", "A calculation may also rest on runs that weren't added for it."]}}